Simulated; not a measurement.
{"film": "amorphous In–Zn oxide (In:Zn = 1:1)", "defect": "one added H", "method": "Plane-wave PAW DFT in VASP 6.6.1, with the potentials In_d, Ga_d_GW, Zn, O and H, at 450 eV, in a periodic amorphous cell of about 72 metal atoms, made self-consistent at the one k-point (¼, ¼, ¼). Each run begins with a rough one in PBEsol, which in a charged cell gives a BRMIX warning, as it starts from neutral atoms. Every run is a single point at a structure that r²SCAN relaxed in our DFT code, in a cell that a learned potential had quenched. A defect's structure is a minimum from a search about one site. It needn't be the lowest there, nor its charge the stable one. The cell has one defect for about 100 O, and a uniform background cancels any charge. Its O are matched to the perfect film's by the least movement, which also names any vacant site, and a distance from the defect is from the nearest of that site and its H. r²SCAN and LAK are meta-GGAs, and HSE06 is a screened hybrid. A shift is a core electron's binding energy, as XPS sees it, less its element's mean in the perfect cell. An initial-state shift has no hole, and is that of the depth of r²SCAN's 1s level, for the metals too. A shift with the hole comes from the cost in total energy of taking an electron from one atom's O 1s, In 3d, Ga 2p or Zn 2p shell and out of the cell, while the valence electrons relax, without spin, and the atoms and the other core electrons are held. That cost less the 1s level's depth is set against its mean over eight O, or two atoms of that metal, drawn at random from the perfect cell, and the difference is added to the initial-state shift. A defect's cell is aligned with the perfect one on the levels of the half of the atoms that lie furthest from the defect. The atoms described are any hydroxyl's O, the nearest metal to any H on metal and, where electrons are trapped, the nearby metal or pair of metals whose spheres gain most s electrons in r²SCAN. Beside an H, those must also match the metals that hold the electrons in our DFT code. If that leaves no O or no metal, the most changed one is added, which is that within 4 Å whose 1s level the defect moves most, up or down. In, Ga and Zn count as bonded to O within 2.65, 2.35 and 2.5 Å, and to H within 2.45, 2.2 and 2.25, and H to O within 1.3.", "film's_making": "The film is modelled by 7 cubic, periodic and stoichiometric cells of 162 atoms, with no surface and no hydrogen of their own. A learned potential cooled each from a melt, at 10 K/ps from 1,900 to 700 K, at no pressure. 5 more of this film's cells were dropped for beginning to crystallise. r²SCAN relaxed the cells to zero pressure, though a cube keeps a shear stress of about 1 GPa, and aged them: it put a vacancy (neutral, and +2) or a proton at each O, or a hydride beside each metal atom, relaxed, undid that and relaxed again, and kept any form that was over 0.04 eV lower with no O–O or metal–metal bond. A wider search can still find lower ones. A sputtered or ALD film isn't made so, and its structure may differ.", "known_errors": "An initial-state shift can have the wrong sign beside a defect: in our first 450 or so defects, r²SCAN's hole added 0.4 to 1.0 eV at a hydroxyl, and took 0.3 to 1.0 eV from a metal with trapped electrons, 0.2 ± 0.1 from a hydride's metal and 0.1 ± 0.2 from an O beside a vacancy. Beside a charged defect that was alone, with no free carriers, the shifts would be roughly 0.2 eV higher for each positive charge and lower for each negative one, which can be 100% of them, and that isn't added. The few drawn atoms leave the zero of the shifts with a hole unsure by about 0.04 eV, or 8% of a shift of 0.5 eV. In five defects' cells, a cutoff of 600 eV or four k-points moved r²SCAN's shifts by at most 0.01 eV, or 2% of their mean size. Between gases, such shifts were within about 5% of those of PySCF with all electrons, though each metal had only two or three gases. No larger cell was tried, and no second code has repeated a film.", "lab_check": "Against hydroxyls' measured O 1s shifts in eight crystalline hydroxides and oxyhydroxides, r²SCAN's were 14% (0.16 eV) off on average, mostly too small, which passes our bar of 25%. LAK's and HSE06's were 12% off. In amorphous InGaZnO₄, ZnGa₂O₄ and ZnAl₂O₄, seven separations of O 1s from a metal's line, less the same in that metal's own oxide, were 92% (0.23 eV) off in r²SCAN, which misses that bar, though the sources themselves scatter by 0.1 to 0.3 eV. The shifts of metal–metal bonds in GaSe and InSe had the right sign and were 33% too small, but are too few for a test. No shift at a vacancy or a hydride was checked.", "series": "XPS shifts: added H atoms in amorphous In–Zn oxide (In:Zn = 1:1)", "cell": {"name": "cell 1, site 74", "atoms_with_no_defect": "In36 Zn36 O90", "side_Å": 12.82, "film's_density_g/cm³": 6.32}, "charge": "−1", "hydrogen_is": "H on metal", "atoms_within_4_Å_of_the_defect_or_described_below,_by_their_numbers_in_this_cell,_xyz_in_Å": "H 162: 0.00 0.00 0.00; In 23: -1.08 1.45 0.02; Zn 37: 1.41 -0.08 -1.81; Zn 36: 1.98 -1.33 1.02; O 82: 1.76 -1.73 -0.90; O 101: 0.45 2.43 1.15; Zn 71: 0.43 1.01 2.51; O 143: 0.80 -0.91 2.47; O 79: -0.31 0.32 -2.81; O 125: 1.96 1.73 -1.21; O 75: -2.79 0.60 -0.78; O 74: -1.32 -2.67 0.53; O 107: -1.71 0.33 2.49; In 20: 0.10 -3.00 -1.05; In 10: -1.31 -1.79 2.36; O 92: -1.49 -2.19 -2.19; O 145: -0.90 3.00 -1.53; In 35: 2.94 1.81 0.59; In 24: -2.42 -0.31 -2.63; O 156: 3.72 -0.37 0.46; Zn 61: -2.87 -2.49 -0.66; O 133: -2.60 2.87 0.74", "about_this_form": ["This form came from a search for H on metal, which usually isn't the lowest at this charge: in r²SCAN a hydroxyl beside a metal–metal bond is often lower."], "atoms": [{"line": "O 1s of atom 101", "is": "the most changed O within 4 Å", "neighbours_(and_how_many_O_each_metal_has)": "Zn at 1.95 Å (4 O), Zn at 1.96 Å (5 O), In at 2.14 Å (4 O), In at 2.62 Å (6 O)", "from_the_defect_Å": 2.73, "in_the_perfect_film": "Zn at 1.96 Å (5 O), In at 2.02 Å (4 O), Zn at 2.03 Å (4 O)", "moved_from_there_Å": 0.18, "initial-state_shift_in_r²SCAN_eV": -0.32, "of_which_the_change_from_the_perfect_film_eV": -0.7, "shift_with_the_hole_eV": {"r²SCAN": -0.38, "LAK": -0.39, "HSE06": -0.42}}, {"line": "In 3d of atom 23", "is": "the nearest metal to an H on metal", "neighbours": "O at 2.07, 2.14, 2.20 and 2.21 Å; H at 1.81 Å; nearest metal Zn at 2.94 Å", "from_the_defect_Å": 1.81, "in_the_perfect_film": "O at 1.99, 2.02, 2.11 and 2.21 Å; nearest metal Zn at 2.98 Å", "moved_from_there_Å": 0.22, "initial-state_shift_in_r²SCAN_eV": -0.36, "of_which_the_change_from_the_perfect_film_eV": -0.61, "shift_with_the_hole_eV": {"r²SCAN": -0.43, "LAK": -0.47, "HSE06": -0.49}}], "other_atoms_within_4_Å": {"columns": "the atom (and its neighbours), its distance from the defect in Å, its initial-state shift in r²SCAN, and the change in that from the perfect film, in eV", "rows": ["Zn 37 (4 O) 2.29 -0.04 0.10", "Zn 36 (4 O) 2.59 0.18 0.26", "O 82 (In2Zn2, was InZn2) 2.62 -0.11 0.25", "Zn 71 (5 O) 2.74 0.07 -0.01", "O 143 (In2Zn2) 2.75 0.51 -0.02", "O 79 (In2Zn2) 2.84 0.07 -0.07", "O 125 (In3Zn) 2.88 -0.20 -0.06", "O 75 (In2Zn) 2.96 -0.72 -0.55", "O 74 (In2Zn) 3.03 -0.29 0.06", "O 107 (In2Zn2) 3.04 0.22 -0.12", "In 20 (6 O) 3.18 -0.42 0.21", "In 10 (5 O) 3.24 0.30 -0.03", "O 92 (In2Zn2) 3.44 -0.36 0.09", "O 145 (In4) 3.49 -0.04 -0.09", "In 35 (6 O, was 5 O) 3.50 0.11 -0.07", "In 24 (6 O) 3.58 -0.32 -0.03", "O 156 (In3Zn) 3.76 -0.10 -0.02", "Zn 61 (4 O) 3.86 -0.06 0.12", "O 133 (In2Zn2) 3.94 -0.41 -0.15"]}, "initial-state_shifts_in_r²SCAN_of_the_cell's_90_O": {"mean_change_from_the_perfect_film_of_the_12_within_4_Å_eV": -0.12, "greatest_eV": {"here": 0.56, "at_the_same_sites_in_the_perfect_film": 0.59}, "number_over_+0.8_eV": {"here": 0, "at_the_same_sites_in_the_perfect_film": 0}}, "rough_addition_to_the_shifts_beside_the_defect_if_it_were_alone,_with_no_background_or_free_carriers,_as_a_point_charge_in_the_film's_calculated_static_permittivity_eV": -0.18, "mean_seconds_for_one_hole_on_16_vCPUs,_with_the_last_two_starting_from_r²SCAN's_orbitals": {"the start in PBEsol": 234, "r²SCAN": 550, "LAK": 530, "HSE06": 2128}, "run_times": ["r²SCAN ground state, with core levels and field gradients, in VASP, 2 runs (162 to 163 atoms): 546 to 812 s each on 16 vCPUs (AMD EPYC, Intel Xeon).", "single points with a core hole in r²SCAN, then LAK, then HSE06, in VASP, 2 runs (163 atoms): 2,947 to 3,938 s each on 16 vCPUs (AMD EPYC, Intel Xeon).", "LAK ground state, with core levels and field gradients, in VASP (163 atoms): 655 s on 16 vCPUs (Intel Xeon).", "HSE06 ground state, with core levels and field gradients, in VASP (163 atoms): 2,346 s on 16 vCPUs (AMD EPYC)."]}